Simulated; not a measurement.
{"formula": "Ba2RhGa", "space_group": "R3m", "property": "phonon-limited electrical resistivity", "method": {"name": "An attempt at harmonic phonons and their coupling to each spin's electrons by linear response in PBEsol, without spin–orbit coupling", "program": "dft", "known_error": "It leaves out magnons and disorder of the spins, and in our tests it gave 0.24 to 0.79 times the measured resistivities of seven magnets that are ordered at 300 K, and Fe's current a polarisation of 21%, against 77% measured in a film (arXiv:2412.20531)."}, "notes": ["It's in PBEsol since we don't run r²SCAN's linear response on magnets."], "caution": "The crystal's structure or ground state is in some doubt; see the notes after the results.", "values": {"resistivity_300K_microohm_cm": null}, "structure": {"cell": {"a": 4.381, "c": 26.197}, "sites": [["Ba", "3a", 0, 0, 0], ["Ba", "3a", 0, 0, 0.1677], ["Rh", "3a", 0, 0, 0.4168], ["Ga", "3a", 0, 0, 0.7505]], "relaxed_in": "r²SCAN+rVV10", "starting_structure": "a calculated one from the Open Quantum Materials Database"}, "ground_state": {"method": "r²SCAN+rVV10", "program": "dft", "energy_above_hull_meV_per_atom": 22, "magnetic_order": "ferromagnetic", "kind_of_order_is_decided_in_this_method": false}, "notes_on_the_results": {"notes": ["No value is given. PBEsol loses its moments, so the response would be of another state than the ground state's. Either state may be the real one.", "The remaining notes are on the crystal's structure and ground state.", "The crystal's relaxation began in space group Cm with 4 atoms in the primitive cell, and ended within 0.03 Å of the higher symmetry of space group R3m.", "The magnetic order is undecided, since no order with opposed spins was tried. DFT often gives a metal weak moments that the real one lacks, so this one's may not be real."]}, "run_times": {"this_property": ["PBEsol single point (4 atoms, 64 k-points, spin-polarised): 9 s on 4 vCPUs (Intel Xeon).", "PBEsol relaxation, 2 runs (4 atoms): 20 s (144 k-points, 7 steps) and 60 s (288 k-points, 10 steps) on 4 vCPUs (Intel Xeon).", "PBEsol relaxation, 2 runs (4 atoms, 1,575 k-points): 19 s (spin-polarised, 2 steps) and 24 s (7 steps) on 16 vCPUs (AMD EPYC).", "Together these used 17 vCPU-minutes."]}}